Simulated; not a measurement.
{"step": "Hf(NH3)Cp2Cl* → HfCp2Cl* + NH3*", "abbreviations": {"Cp": "cyclopentadienyl, C5H5"}, "face": "HfN(100)", "about": "Part of a network of reactions for the thermal atomic layer deposition of HfN on itself. The slab was cut from the crystal at rev-vdW-DF2's lattice (a = 4.529 Å), and is 6.9 Å thick, with its lowest 50% of atoms held and Hf and N outermost. In rev-vdW-DF2 it had the lowest surface energy of 6 endings with the film's own formula, of 6 low-index faces that aren't polar, each in its smallest cell. In rev-vdW-DF2's tests of this slab with Cl, CO and an adatom, a finer k-mesh than the energies' moved an energy of adsorption by up to 0.02 eV (1.1%), a wider cell (where the site was the same) by 0.01 eV (0.6%), and more held layers by 0.07 eV (3.0%), where the percentages are of those energies' mean size. Its low work function can bring the program's warning of density in the vacuum, but 7.5 Å more vacuum moved the energies of NH₃, NH₂ and Br by at most 0.001 eV (0.1% of their binding). Vibrations are taken on a rigid slab, so by the reduced mass the stretch of a bond to one of its N, other than H's, can be a quarter or more too low.", "method": "Plane-wave PAW DFT in our DFT code. rev-vdW-DF2 made the structures and vibrations, from starts that learned potentials proposed, and r²SCAN+rVV10, optB88-vdW and RPBE are single points on those structures. optB88-vdW is close kin to rev-vdW-DF2, so their agreement shows little, and RPBE has no dispersion, so it binds large fragments too weakly. A star marks what is adsorbed. Each fragment is alone in its cell on a clean face, where a film that grows is crowded and rough. Energies are electronic, with no zero-point energy unless they say so. The slab is Hf60N60, with its lowest 60 atoms held, in a cell of 1.54 nm² by 27.5 Å, with a dipole correction. Its k-mesh is 2×2 shifted for structures and 3×3 shifted for energies, which are extrapolated from a Gaussian smearing of 0.2 eV. Each energy had a search for lower electronic states. rev-vdW-DF2's also tested for a magnet, and the other methods have spin only where it found one. Wavenumbers are with the slab held still, so by the reduced mass the stretch of a bond to one of its atoms is too low, by up to about half where that atom is much the lighter. Reactants and products are each at their lowest found, and apart, from runs that aren't among those timed here. Atoms count as bonded within 1.22 times the sum of their covalent radii plus 0.1 Å, and hollows of different stacking aren't told apart.", "search": "The learned potential PET-MAD began 18 scans and 40 guesses with the bonds half made, and refined the lowest, which it also tried at 24 other places. Another learned potential climbed from 32 copies of the lowest tops. DFT tried 3 of the lowest paths, and a lower one may exist. Moves between sites and conformers are taken to be faster than the step. One calculator jumped between all these structures, which is the likely cause of any warning on its trajectory's energy.", "known_errors": ["Against 15 barriers of small molecules on Ru, Rh, Ir and NiAl, derived from measurements (three are those of functionals that match molecular beams, one of them RPBE), the mean absolute error was 0.41 eV (46% of the mean size) in rev-vdW-DF2, 0.50 (55%) in r²SCAN+rVV10, 0.35 (39%) in optB88-vdW and 0.16 (18%) in RPBE. On average rev-vdW-DF2 put the 7 from the gas 0.56 eV (77%) too low, the 5 splittings on the surface 0.29 eV (31%) too low and the 3 recombinations 0.28 eV (22%) too high. In rev-vdW-DF2, 29 differences between them of over 0.2 eV (0.87 on average) were 58% off, and 86% had the right sign. So rev-vdW-DF2 missed our pass mark (0.2 eV and 25%, with differences under 50% off and 85% right in sign). RPBE met it. Trends between faces are barely tested. No measured case had a halogen, a precursor or a large ligand, or was on Mo or a silicide.", "In all 26 whole reactions that were checked against tabulated enthalpies (of metal halides, carbonyls and RuO₄), all four methods put the way from the gaseous precursor to the film too far uphill, by a mean 1.6 to 1.9 eV a molecule (47% to 57% of the mean size). Their spread doesn't show this error, and how it's shared among the steps is unknown.", "A random 162 steps were searched again on PET-MAD alone, about three times as hard and from another seed. In rev-vdW-DF2 its top was over 0.1 eV lower (about 14% of a typical barrier) in 24, and that much higher in 11. Only 10 of the lower ones were converged saddles that lead to the products, and those were at most 0.5 eV lower.", "As a test of the program alone, VASP made r²SCAN+rVV10 single points on the same structures for 1099 steps of smaller fragments without spin. Its barriers differed from our DFT code's by a mean 0.004 eV (0.6% of their mean size), and by at most 0.03."], "outcome": "The top is a saddle that was converged on DFT's forces, with a negative curvature along its mode. DFT relaxations from its two sides gave the structures before and after it. Those could stop at 0.05 eV/Å, so either may be a shelf and no true minimum.", "top_above_the_reactants_eV": {"rev-vdW-DF2": 0.5, "r²SCAN+rVV10": 0.47, "optB88-vdW": 0.42, "RPBE": 0.7, "range": "0.28 eV, 54% of their mean size (0.08 eV without RPBE)"}, "reaction_energy_eV": {"r²SCAN+rVV10": -1.65, "optB88-vdW": -1.5, "RPBE": -0.46, "signs": "agree"}, "rates": {"about": "By transition-state theory, at kT/h over the highest in free energy of the top and the two sides, with no tunnelling, diffusion or count of equivalent paths. Where two fragments meet, a constant is per site, and is to be multiplied by both coverages. The adsorbate's atoms vibrate harmonically on a rigid slab, with imaginary modes and those under 50 cm⁻¹ raised to that, which understates the entropy of what is loosely bound.", "°C": [200, 300, 400], "forward": {"rev-vdW-DF2_zero_point_change_to_the_top_eV": 0.03, "rev-vdW-DF2_prefactor_over_the_top_at_300_°C_per_s": "1.9e+13", "log10_rate_constant_per_s": {"rev-vdW-DF2": [7.7, 8.7, 9.4], "r²SCAN+rVV10": [8.0, 9.0, 9.7], "optB88-vdW": [8.5, 9.4, 10.0], "RPBE": [5.5, 6.9, 7.9], "range": [3.0, 2.5, 2.1], "range_without_RPBE": [0.8, 0.7, 0.6]}}, "backward": {"rev-vdW-DF2_zero_point_change_to_the_top_eV": 0.12, "rev-vdW-DF2_prefactor_over_the_top_at_300_°C_per_s": "7.6e+12", "log10_rate_constant_per_s": {"rev-vdW-DF2": [-9.4, -5.5, -2.8], "r²SCAN+rVV10": [-10.9, -6.7, -3.8], "optB88-vdW": [-8.8, -5.0, -2.3], "RPBE": [-0.7, 1.6, 3.3], "range": [10.2, 8.3, 7.1], "range_without_RPBE": [2.1, 1.7, 1.5]}}}, "in_rev-vdW-DF2": {"apart": {"Hf(NH3)Cp2Cl*": "C to 1 Hf; Cl to 1 Hf", "HfCp2Cl*": "Hf to 4 Hf and 1 N; C to 1 Hf (×3); Cl to 1 Hf", "NH3*": "N to 1 Hf"}, "along_the_path": {"before": {"eV_against_the_top_on_the_structures_mesh": -0.22, "parting_Hf1–N23_Å": 2.37, "bonded": "Hf to 1 Hf; Cl to 1 Hf"}, "top": {"eV_against_the_top_on_the_structures_mesh": 0.0, "parting_Hf1–N23_Å": 2.92, "bonded": "Hf to 1 Hf; Cl to 1 Hf"}, "after": {"eV_against_the_top_on_the_structures_mesh": -1.28, "parting_Hf1–N23_Å": 4.21, "bonded": "Hf to 1 Hf; Cl to 1 Hf; N to 1 Hf"}}, "at_the_top": {"bonds_to_the_slab_Å": {"Hf1–Hf(s)": [3.43], "Cl22–Hf(s)": [2.66]}, "own_bonds_Å": {"Hf1–C2": 2.52, "Hf1–C4": 2.46, "C2–C4": 1.43, "Hf1–C6": 2.48, "C4–C6": 1.42, "Hf1–C8": 2.57, "C6–C8": 1.42, "Hf1–C10": 2.59, "C2–C10": 1.42, "C8–C10": 1.41, "Hf1–C12": 2.57, "Hf1–C14": 2.59, "C12–C14": 1.41, "Hf1–C16": 2.52, "C14–C16": 1.42, "Hf1–C18": 2.46, "C16–C18": 1.43, "Hf1–C20": 2.48, "C12–C20": 1.42, "C18–C20": 1.42, "Hf1–Cl22": 2.58}, "bader_charge_e": -0.45, "bader_charges_e": {"Hf1": 1.56, "C2": -0.19, "C4": -0.17, "C6": -0.15, "C8": -0.13, "C10": -0.13, "C12": -0.13, "C14": -0.13, "C16": -0.19, "C18": -0.18, "C20": -0.15, "Cl22": -0.72, "N23": -1.11}, "work_function_eV": {"clean": 2.87, "with_it": 2.64}, "d_band_centre_of_the_bonded_atoms_when_clean_eV": 1.44, "largest_move_of_a_slab_atom_Å": 0.17, "wavenumbers_cm-1": "181i 28 34 43 58 61 68 70 128 131 147 175 176 190 199 213 239 243 254 260 277 283 479 571 581 582 586 589 705 722 752 759 773 787 815 819 831 835 836 843 867 876 882 998 999 1009 1011 1050 1057 1058 1059 1117 1118 1249 1250 1347 1349 1371 1373 1421 1423 1428 1429 1523 1566 3057 3062 3096 3097 3137 3140 3148 3150 3159 3162 3235 3371 3390", "structure_Å": "Hf1 0.00 0.00 3.40; C2 2.08 1.41 3.28; H3 2.27 2.15 2.50; C4 1.42 1.66 4.52; H5 0.96 2.60 4.82; C6 1.50 0.48 5.31; H7 1.13 0.37 6.32; C8 2.23 -0.49 4.57; H9 2.43 -1.51 4.88; C10 2.58 0.08 3.33; H11 3.10 -0.44 2.53; C12 -1.76 -1.47 4.58; H13 -1.46 -2.47 4.88; C14 -2.34 -1.11 3.34; H15 -2.57 -1.81 2.53; C16 -2.50 0.29 3.29; H17 -3.00 0.87 2.52; C18 -2.02 0.82 4.54; H19 -2.04 1.86 4.85; C20 -1.55 -0.28 5.32; H21 -1.15 -0.21 6.33; Cl22 0.58 -2.39 2.62; N23 -0.68 2.76 2.70; H24 0.16 2.89 2.12; H25 -1.47 2.47 2.11; H26 -0.89 3.60 3.25; Hf(s) -0.14 0.60 0.03; Hf(s) 0.63 -2.48 -0.04"}}, "notes": ["Whatever has over nine atoms other than H is in a wider cell than the rest. Each energy is taken against its own cell's clean slab."], "run_times": ["a search for a fragment's poses with the learned potential PET-MAD (146 atoms): 1,272 s on 16 vCPUs (AMD EPYC).", "a search for a step's saddles with the learned potential PET-MAD (146 atoms): 2,518 s on 16 vCPUs (AMD EPYC).", "rev-vdW-DF2 search for a saddle and its ends in our DFT code, with the learned potential PET-MAD choosing the steps, 2 runs (146 atoms): 2,181 to 31,855 s each on 16 vCPUs (AMD EPYC, Intel Xeon).", "rev-vdW-DF2 relaxation of a slab in our DFT code (120 atoms): 125 s on 16 vCPUs (AMD EPYC).", "a run of our DFT code that needed more memory, 2 runs (120 to 146 atoms): 345 to 734 s each on 16 vCPUs (AMD EPYC, Intel Xeon).", "rev-vdW-DF2 single point on a slab in our DFT code, with a search for lower electronic states, 2 runs (120 to 146 atoms): 1,102 to 1,151 s each on 32 vCPUs (Intel Xeon).", "r²SCAN+rVV10 single point on a slab in our DFT code, with a search for lower electronic states, 2 runs (120 to 146 atoms): 915 to 994 s each on 16 vCPUs (Intel Xeon).", "optB88-vdW single point on a slab in our DFT code, with a search for lower electronic states, 2 runs (120 to 146 atoms): 301 to 323 s each on 16 vCPUs (AMD EPYC, Intel Xeon).", "RPBE single point on a slab in our DFT code, with a search for lower electronic states, 2 runs (120 to 146 atoms): 164 to 226 s each on 16 vCPUs (AMD EPYC, Intel Xeon).", "rev-vdW-DF2 single point on a slab in our DFT code, with a search for lower electronic states (120 atoms): 122 s on 16 vCPUs (AMD EPYC).", "searches for saddles and their ends with a learned potential, and not DFT (146 atoms): 41 s on one shared H100.", "rev-vdW-DF2 force constants of an adsorbate by finite differences in our DFT code, 5 runs (146 atoms): 1,301 to 2,310 s each on 16 vCPUs (AMD EPYC, Intel Xeon)."]}